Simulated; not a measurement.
{"formula": "SrIn2CrF8", "space_group": "P-1", "property": "lattice thermal conductivity", "of": {"temperature_K": 300}, "method": {"name": "harmonic phonons by finite displacements in r²SCAN+U", "program": "Our DFT code for the forces and phonopy 4.13 for the interpolation, with our own scripts for the force constants and sums", "known_error": "In our tests of r²SCAN, 11 of 136 crystals with a measured structure had an imaginary mode, and in 7 crystals whose lowest mode was at 20i to 73i cm⁻¹, VASP's lay within 9 cm⁻¹ of it."}, "notes": ["Wavevectors q are in the reciprocal axes of the conventional cell.", "The remaining notes are on the crystal's structure and ground state.", "In our tests on five chlorides and bromides, the gap in r²SCAN with a U was up to 1.5 eV too narrow. We have tested no fluoride, whose gap may be several eV too narrow.", "r²SCAN+U can choose the wrong magnetic order, or give one to a crystal that really has none."], "caution": "The crystal's structure or ground state is in some doubt; see the notes after the results.", "structure": {"cell": {"a": 5.146, "b": 5.455, "c": 6.455, "alpha": 92.06, "beta": 93.11, "gamma": 92.04}, "sites": [["Sr", "1a", 0, 0, 0], ["In", "2i", 0.4588, 0.5388, 0.7149], ["Cr", "1b", 0, 0, 0.5], ["F", "2i", 0.0931, 0.7363, 0.681], ["F", "2i", 0.1593, 0.23, 0.7161], ["F", "2i", 0.2976, 0.606, 0.0378], ["F", "2i", 0.3789, 0.1013, 0.2281]], "relaxed_in": "r²SCAN+U (U = 1 eV on Cr)", "starting_structure": "a calculated one from the Alexandria database"}, "values": {"conductivity_W_per_m_K": null}, "ground_state": {"method": "r²SCAN+U", "program": "our DFT code", "energy_above_hull_meV_per_atom": 79, "magnetic_order": "ferromagnetic", "kind_of_order_is_decided_in_this_method": false}, "notes_on_the_results": {"notes": ["No conductivity was calculated, since the Boltzmann equation needs every phonon to be real.", "There are imaginary modes at 1 of the 8 wavevectors that were calculated. The lowest calculated mode is 12i cm⁻¹ at q = (1/2, 1/2, 0). It has 39% of its kinetic energy on Sr, 33% on F, 15% on Cr and 13% on In. So the crystal would probably distort at 0 K, unless zero-point motion prevents it. Heat can make such a structure stable, which harmonic phonons can't show.", "The remaining notes are on the crystal's structure and ground state.", "The magnetic order is undecided, since the lowest states are too close to rank with confidence."]}, "run_times": {"this_property": ["Our DFT code, r²SCAN+U single point, 178 runs (spin-polarised): from 15 s (12 atoms, 192 k-points) to 91 s (24 atoms, 96 k-points) on 16 vCPUs, summing to 2.1 h.", "Our DFT code, PBEsol+U single point, 4 runs (12 atoms, spin-polarised): from 6 s (36 k-points, light settings) to 12 s (54 k-points) on 4 vCPUs (AMD EPYC), summing to 36 s.", "Our DFT code, PBEsol+U single point (12 atoms, 210 k-points, spin-polarised): 12 s on 16 vCPUs (AMD EPYC).", "Our DFT code, PBEsol+U search for the lowest filling of the orbitals, 2 runs (12 atoms, 18 k-points, spin-polarised, light settings): 5 to 6 s each on 4 vCPUs (AMD EPYC).", "Our DFT code, PBEsol+U relaxation (12 atoms, 54 k-points, spin-polarised, 8 steps): 14 s on 16 vCPUs (AMD EPYC).", "Our DFT code, PBEsol+U single point with band energies, 2 runs (12 atoms, 210 k-points, spin-polarised): 18 s (bands at 38 k-points) and 19 s (bands at 191 k-points) on 16 vCPUs (AMD EPYC).", "Our DFT code, PBEsol+U DFPT permittivity and Born charges with their ground state (12 atoms, 80 k-points, further k-points of its own for the field's response, spin-polarised): 56 s on 16 vCPUs (AMD EPYC).", "phonopy, phonon spectrum and thermal properties from given force constants (12 atoms): 6 s on 4 vCPUs (AMD EPYC).", "phonopy, phonon density of states from given force constants (12 atoms): 3 s on 4 vCPUs (AMD EPYC).", "Together these used 34 vCPU-hours."]}}